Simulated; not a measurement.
{"formula": "K2ReH9", "space_group": "P-62m", "property": "lattice thermal conductivity", "of": {"temperature_K": 300}, "method": {"name": "the phonons' Boltzmann equation with three-phonon, four-phonon and isotope scattering, and wave-like tunnelling between branches, on forces from r²SCAN", "program": "The DFT code, phono3py 4.13 and FourPhonon 1.3, with our own scripts for the force constants", "known_error": "In our test of r²SCAN near 300 K on 7 crystals with such strongly damped phonons, it was typically a factor of 1.4 from the measured value, and mostly too low. None of those was a metal or a magnet, or held hydrogen."}, "notes": ["The conductivity is a mean over directions, for the perfect lattice as it is at 0 K, whether or not that survives to this temperature.", "The force constants were fitted to the forces in 40 randomly displaced supercells, with Born charges found by perturbation theory with r²SCAN.", "The strongest bonds set the cubic forces' share, which says little of a loosely held atom.", "The carriers' medians are weighted by the heat that each mode carries, and that of the free path needn't be the product of the other two. These medians follow whichever modes still carry the heat, so more scattering can raise them.", "Branches are counted from the lowest at each wavevector.", "The phonons' mesh has 175 wavevectors, and a listed mode's share of the heat is that of all its equivalent wavevectors together. The modes nearest Γ also stand for the longer waves that the mesh misses, so their shares, and those of the lowest frequencies, depend on the mesh.", "Tunnelling between branches is in the conductivity, and is left out of the shares of the heat and of the medians.", "Hydrogen's zero-point motion is large, and its effect on the force constants is left out. In our test, r²SCAN gave LiH 1.5 times its measured conductivity, and NaH 3 times a pressed pellet's.", "An element's sites are numbered in the order in which the structure lists them.", "Wavevectors q are in the reciprocal axes of the conventional cell.", "The values leave out spin–orbit coupling.", "The remaining notes are on the crystal's structure and ground state.", "The gap in r²SCAN is typically 20 to 30% too narrow, by our tests.", "With spin–orbit coupling a gap in r²SCAN is usually too narrow, so it needn't be nearer the real one than the gap without."], "caution": "Some of these results are doubtful; see the notes after them.", "structure": {"cell": {"a": 9.508, "c": 5.516}, "sites": [["K", "3f", 0.408, 0, 0], ["K", "3g", 0.7372, 0, 0.5], ["Re", "1a", 0, 0, 0], ["Re", "2d", "1/3", "2/3", 0.5], ["H", "3f", 0.8241, 0, 0], ["H", "6i", 0.1271, 0, 0.2155], ["H", "6k", 0.1435, 0.51, 0.5], ["H", "12l", 0.2228, 0.6909, 0.2786]], "relaxed_in": "r²SCAN", "starting_structure": "a measured one from the Crystallography Open Database"}, "values": {"conductivity_W_per_m_K": 1.1, "conductivity_by_axis_W_per_m_K": {"a": 1.2, "b": 1.2, "c": 1.1}, "isotopically_pure_conductivity_W_per_m_K": 1.1, "conductivity_in_100_nm_grains_W_per_m_K": 0.97, "conductivity_by_axis_within_one_100_nm_grain_W_per_m_K": {"a": 0.98, "b": 0.98, "c": 0.94}, "frequency_below_which_heat_is_carried_in_100_nm_grains_cm-1": {"50%": 36, "90%": 68}, "percent_of_heat_by_the_lowest_three_branches_in_100_nm_grains": 62, "lattice_thermal_diffusivity_mm2_per_s": 0.74, "isochoric_heat_capacity_MJ_per_m3_K": 1.54, "heat_carriers": {"median_free_path_nm": 15, "median_speed_km_per_s": 1.7, "median_lifetime_ps": 8.3, "percent_of_heat_capacity_that_carries_half_the_heat": 1.2}, "frequency_below_which_heat_is_carried_cm-1": {"50%": 31, "90%": 66}, "percent_of_heat_by_frequency_cm-1": {"0 to 20": 9, "20 to 30": 39, "30 to 40": 16, "40 to 50": 12, "50 to 60": 9, "60 to 70": 7, "70 to 80": 2, "80 to 90": 1, "90 to 100": 1, "over 100": 4}, "percent_of_heat_by_branch": {"1": 19, "2": 22, "3": 26, "4": 5, "5": 5, "6": 6, "7 to 108": 16}, "modes_that_carry_the_most_heat": [{"branch": 3, "at": "q = (1/5, 0, 0)", "equivalent_wavevectors": 6, "frequency_cm-1": 26, "speed_km_per_s": 3.0, "lifetime_ps": 23, "percent_of_heat": 13.9}, {"branch": 2, "at": "q = (1/5, 0, 1/7)", "equivalent_wavevectors": 12, "frequency_cm-1": 20, "speed_km_per_s": 1.7, "lifetime_ps": 20, "percent_of_heat": 7.0}, {"branch": 1, "at": "q = (1/5, 0, 0)", "equivalent_wavevectors": 6, "frequency_cm-1": 14, "speed_km_per_s": 1.7, "lifetime_ps": 31, "percent_of_heat": 6.2}, {"branch": 3, "at": "q = (1/5, 0, 1/7)", "equivalent_wavevectors": 12, "frequency_cm-1": 36, "speed_km_per_s": 2.8, "lifetime_ps": 5.3, "percent_of_heat": 4.8}, {"branch": 3, "at": "q = (0, 0, 1/7)", "equivalent_wavevectors": 2, "frequency_cm-1": 26, "speed_km_per_s": 2.9, "lifetime_ps": 20, "percent_of_heat": 4.4}, {"branch": 1, "at": "q = (1/5, 0, 1/7)", "equivalent_wavevectors": 12, "frequency_cm-1": 20, "speed_km_per_s": 1.6, "lifetime_ps": 12, "percent_of_heat": 4.0}, {"branch": 2, "at": "q = (1/5, 1/5, 1/7)", "equivalent_wavevectors": 12, "frequency_cm-1": 29, "speed_km_per_s": 1.8, "lifetime_ps": 11, "percent_of_heat": 3.5}, {"branch": 2, "at": "q = (2/5, 0, 1/7)", "equivalent_wavevectors": 12, "frequency_cm-1": 33, "speed_km_per_s": 1.7, "lifetime_ps": 8.4, "percent_of_heat": 2.3}], "heat_capacity_weighted_anharmonic_linewidth_percent_of_frequency": 7.1, "that_linewidth_without_four_phonon_scattering_percent": 1.9, "cubic_forces_at_classical_thermal_displacements_percent_of_harmonic": 16, "four_phonon_percent_of_heat_carrying_phonons_scattering": 9, "tunnelling_percent_of_conductivity": 24}, "ground_state": {"method": "r²SCAN", "program": "dft", "energy_above_hull_meV_per_atom": 0, "magnetic_order": "none"}, "notes_on_the_results": {"notes": ["The conductivity would be 10% higher without four-phonon scattering, and unchanged in the relaxation-time approximation.", "Our own correction for the longest sound waves, which phono3py's mesh samples poorly, gives 14% of the conductivity.", "The grains' walls are taken to scatter every phonon. The conductivity in grains includes 0.28 W/(m K) of tunnelling, which was calculated again with the walls' scattering added to the modes' widths. The values by axis within one grain include tunnelling.", "Tunnelling isn't calculated again for the mean values without four-phonon scattering and with one isotope of each element, but is held at 0.28 W/(m K).", "By the fitted force constants, the lowest optical mode at Γ is 45 cm⁻¹, moving the atoms mostly along c, with 96% of its kinetic energy on Re (96% on Re2); and the lowest mode of the waves that double the cell, at M, is 32 cm⁻¹, moving the atoms mostly along c, with 71% of its kinetic energy on Re (36% on Re2 and 35% on Re1) and 25% on K (17% on K2). Under 40 cm⁻¹ the fit can be off by tens of cm⁻¹, and can hide a weak instability. A mode can be low because its atoms are heavy, so these shares needn't show which atom is held most loosely.", "At 300 K its phonons are strongly damped. Heat then also shifts their frequencies, which is left out, and can change the value by a third or more.", "The widths and the four-phonon share may be too high, and the conductivity too low, since the crystal has stiff bonds, with phonons up to 2078 cm⁻¹, and where such bonds swing, as in a molecular ion, this method can overstate four-phonon scattering.", "A separate calculation of its harmonic spectrum, by frozen waves, found no imaginary mode at its own wavevectors."]}, "run_times": {"this_property": ["Drawing of randomly displaced supercells: 3 s on 4 vCPUs (AMD EPYC).", "r²SCAN single point, 44 runs: from 11 s (144 atoms, 3 k-points) to 47 s (180 atoms, 2×2×2 k-mesh) on 16 vCPUs (AMD EPYC), summing to 15 min.", "r²SCAN DFPT permittivity and Born charges with their ground state (36 atoms, 36 k-points, further k-points of its own for the field's response): 10 s on 16 vCPUs (AMD EPYC).", "phono3py and FourPhonon, phonon Boltzmann transport with three-phonon scattering and randomly sampled four-phonon processes, after a fit of force constants to given forces (36 atoms, 175 three-phonon q-points): 4.1 min on 16 vCPUs (Intel Xeon).", "Together these used 5.0 vCPU-hours."]}}